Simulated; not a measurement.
{"formula": "BSb", "space_group": "F-43m", "property": "relaxed structure and ground state", "method": {"name": "optB86b-vdW", "program": "VASP 6.6.1", "in_general": "The crystal is relaxed with density functional theory in VASP, a plane-wave PAW code, using optB86b-vdW, a nonlocal van der Waals functional, with spin. DFT starts from a learned potential's guess (PET-MAD or PET-OMat) where that lies near the starting structure, and from the starting structure too where the guess goes far. A few collinear magnetic orders are tried wherever a moment survives, and the relaxation keeps the starting symmetry unless such an order lowers it. All this is at 0 K, for perfectly ordered crystals, without zero-point energy, spin–orbit coupling or a Hubbard U. VASP gives the energies, forces and stresses, and our own optimiser moves the atoms and the cell, with the stress corrected for the finite cutoff."}, "values": {"volume_Å3_per_atom": 18.16, "density_g_per_cm3": 6.06, "formation_energy_eV_per_atom": 0.357, "band_gap_eV": 0.76, "least_direct_gap_eV": 2.51, "magnetic_order": "none"}, "structure": {"cell": {"a": 5.257}, "sites": [["B", "4a", 0, 0, 0], ["Sb", "4c", 0.25, 0.25, 0.25]], "relaxed_in": "optB86b-vdW", "starting_structure": "a calculated one from the Materials Project", "before_relaxation": {"space_group": "F-43m", "cell": {"a": 5.282}, "sites": [["B", "4a", 0, 0, 0], ["Sb", "4c", 0.25, 0.25, 0.25]]}}, "notes_on_the_results": {"notes": ["Relaxed BSb: space group F-43m, 2 atoms in the primitive cell, 18.16 Å³ per atom, 6.06 g/cm³", "Neighbours: B has 4 Sb at 2.28 Å. Sb has 4 B at 2.28 Å [SbB₄ tetrahedron]. The shortest Sb–Sb distance is 3.72 Å.", "Formation energy: 0.357 eV per atom, from α-rhombohedral B (space group R-3m) and rhombohedral Sb (space group R-3m).", "Magnetism: no moments survive from a start with parallel spins.", "Band gap (optB86b-vdW): 0.76 eV, indirect, from Γ to a point near k = (0.9, 0, 0). The least direct gap is 2.51 eV, at Γ. Here k is in the reciprocal axes of the conventional cell."]}, "run_times": {"this_calculation": ["The learned potential PET-MAD, first guess at the structure, which DFT may not use (2 atoms): 13 s on 4 vCPUs (AMD EPYC).", "VASP, optB86b-vdW single point, 2 runs (2 atoms): 10 s (8×8×8 k-mesh) and 16 s (5×5×5 k-mesh, spin-polarised, light settings) on 16 vCPUs.", "The learned potential PET-OMat, finite-difference Hessian to precondition DFT's relaxation (2 atoms): 14 s on 4 vCPUs (AMD EPYC).", "VASP, optB86b-vdW relaxation (2 atoms, 7×7×7 k-mesh, 3 steps): 32 s on 16 vCPUs (AMD EPYC).", "VASP, optB86b-vdW single point with band energies (2 atoms, 8×8×8 k-mesh, bands at 116 k-points): 29 s on 16 vCPUs (Intel Xeon).", "Together these used 25 vCPU-minutes."]}}